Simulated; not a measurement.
{"series": "H at one Si vacancy (at Si103, a vacancy of Si) in a stack of SiO₂ on strained Si₀.₇₅Ge₀.₂₅(110), by the number of passivating atoms", "what_changes": "the number of passivating atoms", "about": "These values are gathered from the members' own records, and the series may have further members that aren't given here. A pair of members is compared in the methods that have both. The methods disagree on it if two put it in opposite orders, each by more than any stated margin, and it's otherwise too close to tell if one is within that margin. Signs are counted likewise. A percentage is null where the mean size is within the margin. Agreement between methods doesn't show that they're right.", "quantities": [{"quantity": "the binding energy against the free atoms or radicals, in eV, with the Fermi level at mid-gap in Si₀.₇₅Ge₀.₂₅", "methods_and_checks": ["Plane-wave PAW DFT, with waves that fade out about a cutoff of 510 eV and end at 561, the one k-point (¼, ¼, ¼) and 0.01 eV of Gaussian smearing. The meta-GGA r²SCAN and the screened hybrid HSE06 each relaxed all the atoms, at a fixed lattice. The learned potential PET-MAD proposed the forms. Each defect is in its lowest held charge, and a group such as OH is whole unless a note says otherwise. A layer's band edges are calculated apart, in the same functional on a k-mesh, and lined up by the potential at its inner atoms. They are the bulk material's, and lack a thin layer's confinement, though a monolayer's are those of the lone sheet. A crystal's have r²SCAN's shift from spin–orbit coupling, which nothing else has, and a glass's lie in the tails of its bands. Against 10 measured activation energies of H₂'s reaction with dangling bonds and of the H's loss, with zero-point terms, HSE06 was 0.35 eV off on average (16% of their size). That missed our marks, but beat predicting no change between like cases. The others' mean misses were: HISS 0.36 eV (17%), r²SCAN 0.39 eV (18%). At the Si and Ge of a channel, its barriers counted from H₂ in the gas were on average 0.33 eV too low (21%), and its energies to free an H atom 0.48 eV too high (18%). Some of the measured barriers count from H₂ dissolved in the oxide, which could move that first error by 0.1 eV (6%) either way. Those are all in Si, SiGe, SiC or SiO₂, and no other material's, passivant's or step's energy was checked. r²SCAN's anharmonic X–H stretches were on average 2.6% from 12 measured ones, some of them on free surfaces. That failed our check, as it did no better between like cases than predicting no change. Against 10 measured levels of dangling bonds at Si and SiC under SiO₂, HSE06 was 0.58 eV off on average (28% of the gap). That failed our check, as it did no better between like cases than predicting no change. On Si its +1/0 levels were on average 0.31 eV too low (28%), and its 0/−1 levels 0.13 eV too high (12%). On SiC those of a C adatom over a second-layer C, which may not be the measured centre, were 2.01 eV too high (62%). Against 46 measured levels of main-group defects in bulk crystals, placed in the middle of such stacks' channels, HSE06 gave a value for 43, and was 0.13 eV off on average (7% of the gap). That missed our marks, but beat predicting no change between like cases. Against 24 measured levels of transition metals placed likewise, HSE06 was 0.18 eV off on average (13% of the gap). That passed our check. Against 9 measured levels in insulators, which are less surely assigned, HSE06 gave a value for 7, and was 0.54 eV off on average (8% of the insulator's calculated gap), mostly too low. That missed our marks, but beat predicting no change between like cases. Against 36 measured valence offsets at insulators, HSE06 was 0.73 eV off on average (36% of their size), mostly too low. That missed our marks, but beat predicting no change between like cases. HSE06's isotropic hyperfine couplings were a median of 22% from 9 measured ones. That missed our marks, but beat predicting no change between like cases."], "members": [{"member": "H", "note": "At mid-gap HSE06 has the charge 0 when bare, and −1 with the passivant. Bare: In HSE06 these atoms have left their sites in the clean stack, by up to 2.4 Å: in charge +1 and 0, Si119. The energies and levels of such a charge include that rearrangement. Bare: In HSE06's charge +1 and 0 the defect's rebonding has left Si117 short of a bond, about 5 Å away and 1.1 Å into the Si₀.₇₅Ge₀.₂₅ from interface 1, strained Si₀.₇₅Ge₀.₂₅(110) under SiO₂. A carrier on such an atom counts as staying at the defect, but the place given and the model of the images don't follow it there. With the passivant: In r²SCAN charge +1 lies 0.35 eV lower, by its relaxation alone, once the defect has moved to a site nearby, which isn't counted here. With the passivant: In HSE06 these atoms have left their sites in the clean stack, by up to 2.2 Å: in charge 0 and −1, O226. The energies and levels of such a charge include that rearrangement. With the passivant: In charge 0 and −1 the atoms ended in different forms in HSE06 and r²SCAN, so part of their difference is one of structure.", "HSE06": 2.88, "HISS": 3.04, "r²SCAN": 3.0}, {"member": "2 H", "note": "Bare: In HSE06 these atoms have left their sites in the clean stack, by up to 2.4 Å: in charge +1 and 0, Si119. The energies and levels of such a charge include that rearrangement. Bare: In HSE06's charge +1 and 0 the defect's rebonding has left Si117 short of a bond, about 5 Å away and 1.1 Å into the Si₀.₇₅Ge₀.₂₅ from interface 1, strained Si₀.₇₅Ge₀.₂₅(110) under SiO₂. A carrier on such an atom counts as staying at the defect, but the place given and the model of the images don't follow it there. ", "HSE06": 5.67, "HISS": 5.96, "r²SCAN": 5.8}, {"member": "3 H", "note": "Bare: In HSE06 these atoms have left their sites in the clean stack, by up to 2.4 Å: in charge +1 and 0, Si119. The energies and levels of such a charge include that rearrangement. Bare: In HSE06's charge +1 and 0 the defect's rebonding has left Si117 short of a bond, about 5 Å away and 1.1 Å into the Si₀.₇₅Ge₀.₂₅ from interface 1, strained Si₀.₇₅Ge₀.₂₅(110) under SiO₂. A carrier on such an atom counts as staying at the defect, but the place given and the model of the images don't follow it there. ", "HSE06": 7.9, "HISS": 8.37, "r²SCAN": 8.16}, {"member": "4 H", "note": "Bare: In HSE06 these atoms have left their sites in the clean stack, by up to 2.4 Å: in charge +1 and 0, Si119. The energies and levels of such a charge include that rearrangement. Bare: In HSE06's charge +1 and 0 the defect's rebonding has left Si117 short of a bond, about 5 Å away and 1.1 Å into the Si₀.₇₅Ge₀.₂₅ from interface 1, strained Si₀.₇₅Ge₀.₂₅(110) under SiO₂. A carrier on such an atom counts as staying at the defect, but the place given and the model of the images don't follow it there. ", "HSE06": 10.59, "HISS": 11.15, "r²SCAN": 10.87}], "agreement": {"margin": 0.05, "all methods": {"on_each_member's_sign": {"agree": 4, "disagree": 0}, "on_each_pair's_order": {"agree": 6, "disagree": 0}}, "HISS against HSE06": {"on_each_member's_sign": {"agree": 4, "disagree": 0}, "on_each_pair's_order": {"agree": 6, "disagree": 0}, "mean_difference": 0.37, "mean_absolute_difference_as_percent_of_the_mean_size": 5.5, "mean_absolute_difference_in_changes_between_members_as_percent_of_their_mean_size": 5.4}, "r²SCAN against HSE06": {"on_each_member's_sign": {"agree": 4, "disagree": 0}, "on_each_pair's_order": {"agree": 6, "disagree": 0}, "mean_difference": 0.197, "mean_absolute_difference_as_percent_of_the_mean_size": 2.9, "mean_absolute_difference_in_changes_between_members_as_percent_of_their_mean_size": 2.4}}}, {"quantity": "the energy that passivation takes up, in eV, with atoms exchanged with their elements and the Fermi level at mid-gap in Si₀.₇₅Ge₀.₂₅", "methods_and_checks": ["Plane-wave PAW DFT, with waves that fade out about a cutoff of 510 eV and end at 561, the one k-point (¼, ¼, ¼) and 0.01 eV of Gaussian smearing. The meta-GGA r²SCAN and the screened hybrid HSE06 each relaxed all the atoms, at a fixed lattice. The learned potential PET-MAD proposed the forms. Each defect is in its lowest held charge, and a group such as OH is whole unless a note says otherwise. A layer's band edges are calculated apart, in the same functional on a k-mesh, and lined up by the potential at its inner atoms. They are the bulk material's, and lack a thin layer's confinement, though a monolayer's are those of the lone sheet. A crystal's have r²SCAN's shift from spin–orbit coupling, which nothing else has, and a glass's lie in the tails of its bands. Against 10 measured activation energies of H₂'s reaction with dangling bonds and of the H's loss, with zero-point terms, HSE06 was 0.35 eV off on average (16% of their size). That missed our marks, but beat predicting no change between like cases. The others' mean misses were: HISS 0.36 eV (17%), r²SCAN 0.39 eV (18%). At the Si and Ge of a channel, its barriers counted from H₂ in the gas were on average 0.33 eV too low (21%), and its energies to free an H atom 0.48 eV too high (18%). Some of the measured barriers count from H₂ dissolved in the oxide, which could move that first error by 0.1 eV (6%) either way. Those are all in Si, SiGe, SiC or SiO₂, and no other material's, passivant's or step's energy was checked. r²SCAN's anharmonic X–H stretches were on average 2.6% from 12 measured ones, some of them on free surfaces. That failed our check, as it did no better between like cases than predicting no change. Against 10 measured levels of dangling bonds at Si and SiC under SiO₂, HSE06 was 0.58 eV off on average (28% of the gap). That failed our check, as it did no better between like cases than predicting no change. On Si its +1/0 levels were on average 0.31 eV too low (28%), and its 0/−1 levels 0.13 eV too high (12%). On SiC those of a C adatom over a second-layer C, which may not be the measured centre, were 2.01 eV too high (62%). Against 46 measured levels of main-group defects in bulk crystals, placed in the middle of such stacks' channels, HSE06 gave a value for 43, and was 0.13 eV off on average (7% of the gap). That missed our marks, but beat predicting no change between like cases. Against 24 measured levels of transition metals placed likewise, HSE06 was 0.18 eV off on average (13% of the gap). That passed our check. Against 9 measured levels in insulators, which are less surely assigned, HSE06 gave a value for 7, and was 0.54 eV off on average (8% of the insulator's calculated gap), mostly too low. That missed our marks, but beat predicting no change between like cases. Against 36 measured valence offsets at insulators, HSE06 was 0.73 eV off on average (36% of their size), mostly too low. That missed our marks, but beat predicting no change between like cases. HSE06's isotropic hyperfine couplings were a median of 22% from 9 measured ones. That missed our marks, but beat predicting no change between like cases."], "members": [{"member": "H", "note": "At mid-gap HSE06 has the charge 0 when bare, and −1 with the passivant. Bare: In HSE06 these atoms have left their sites in the clean stack, by up to 2.4 Å: in charge +1 and 0, Si119. The energies and levels of such a charge include that rearrangement. Bare: In HSE06's charge +1 and 0 the defect's rebonding has left Si117 short of a bond, about 5 Å away and 1.1 Å into the Si₀.₇₅Ge₀.₂₅ from interface 1, strained Si₀.₇₅Ge₀.₂₅(110) under SiO₂. A carrier on such an atom counts as staying at the defect, but the place given and the model of the images don't follow it there. With the passivant: In r²SCAN charge +1 lies 0.35 eV lower, by its relaxation alone, once the defect has moved to a site nearby, which isn't counted here. With the passivant: In HSE06 these atoms have left their sites in the clean stack, by up to 2.2 Å: in charge 0 and −1, O226. The energies and levels of such a charge include that rearrangement. With the passivant: In charge 0 and −1 the atoms ended in different forms in HSE06 and r²SCAN, so part of their difference is one of structure.", "HSE06": -0.62, "HISS": -0.78, "r²SCAN": -0.66}, {"member": "2 H", "note": "Bare: In HSE06 these atoms have left their sites in the clean stack, by up to 2.4 Å: in charge +1 and 0, Si119. The energies and levels of such a charge include that rearrangement. Bare: In HSE06's charge +1 and 0 the defect's rebonding has left Si117 short of a bond, about 5 Å away and 1.1 Å into the Si₀.₇₅Ge₀.₂₅ from interface 1, strained Si₀.₇₅Ge₀.₂₅(110) under SiO₂. A carrier on such an atom counts as staying at the defect, but the place given and the model of the images don't follow it there. ", "HSE06": -1.14, "HISS": -1.44, "r²SCAN": -1.13}, {"member": "3 H", "note": "Bare: In HSE06 these atoms have left their sites in the clean stack, by up to 2.4 Å: in charge +1 and 0, Si119. The energies and levels of such a charge include that rearrangement. Bare: In HSE06's charge +1 and 0 the defect's rebonding has left Si117 short of a bond, about 5 Å away and 1.1 Å into the Si₀.₇₅Ge₀.₂₅ from interface 1, strained Si₀.₇₅Ge₀.₂₅(110) under SiO₂. A carrier on such an atom counts as staying at the defect, but the place given and the model of the images don't follow it there. ", "HSE06": -1.11, "HISS": -1.58, "r²SCAN": -1.16}, {"member": "4 H", "note": "Bare: In HSE06 these atoms have left their sites in the clean stack, by up to 2.4 Å: in charge +1 and 0, Si119. The energies and levels of such a charge include that rearrangement. Bare: In HSE06's charge +1 and 0 the defect's rebonding has left Si117 short of a bond, about 5 Å away and 1.1 Å into the Si₀.₇₅Ge₀.₂₅ from interface 1, strained Si₀.₇₅Ge₀.₂₅(110) under SiO₂. A carrier on such an atom counts as staying at the defect, but the place given and the model of the images don't follow it there. ", "HSE06": -1.53, "HISS": -2.1, "r²SCAN": -1.53}], "agreement": {"margin": 0.05, "all methods": {"on_each_member's_sign": {"agree": 4, "disagree": 0}, "on_each_pair's_order": {"agree": 5, "disagree": 0, "too_close_to_tell": 1}}, "HISS against HSE06": {"on_each_member's_sign": {"agree": 4, "disagree": 0}, "on_each_pair's_order": {"agree": 5, "disagree": 0, "too_close_to_tell": 1}, "mean_difference": -0.375, "mean_absolute_difference_as_percent_of_the_mean_size": 34.1, "mean_absolute_difference_in_changes_between_members_as_percent_of_their_mean_size": 50.7}, "r²SCAN against HSE06": {"on_each_member's_sign": {"agree": 4, "disagree": 0}, "on_each_pair's_order": {"agree": 5, "disagree": 0, "too_close_to_tell": 1}, "mean_difference": -0.02, "mean_absolute_difference_as_percent_of_the_mean_size": 2.3, "mean_absolute_difference_in_changes_between_members_as_percent_of_their_mean_size": 8.0}}}, {"quantity": "the level +1/0 with the passivant, in eV over the valence edge of Si₀.₇₅Ge₀.₂₅", "methods_and_checks": ["Plane-wave PAW DFT, with waves that fade out about a cutoff of 510 eV and end at 561, the one k-point (¼, ¼, ¼) and 0.01 eV of Gaussian smearing. The meta-GGA r²SCAN and the screened hybrid HSE06 each relaxed all the atoms, at a fixed lattice. The learned potential PET-MAD proposed the forms. Each defect is in its lowest held charge, and a group such as OH is whole unless a note says otherwise. A layer's band edges are calculated apart, in the same functional on a k-mesh, and lined up by the potential at its inner atoms. They are the bulk material's, and lack a thin layer's confinement, though a monolayer's are those of the lone sheet. A crystal's have r²SCAN's shift from spin–orbit coupling, which nothing else has, and a glass's lie in the tails of its bands. Against 10 measured activation energies of H₂'s reaction with dangling bonds and of the H's loss, with zero-point terms, HSE06 was 0.35 eV off on average (16% of their size). That missed our marks, but beat predicting no change between like cases. The others' mean misses were: HISS 0.36 eV (17%), r²SCAN 0.39 eV (18%). At the Si and Ge of a channel, its barriers counted from H₂ in the gas were on average 0.33 eV too low (21%), and its energies to free an H atom 0.48 eV too high (18%). Some of the measured barriers count from H₂ dissolved in the oxide, which could move that first error by 0.1 eV (6%) either way. Those are all in Si, SiGe, SiC or SiO₂, and no other material's, passivant's or step's energy was checked. r²SCAN's anharmonic X–H stretches were on average 2.6% from 12 measured ones, some of them on free surfaces. That failed our check, as it did no better between like cases than predicting no change. Against 10 measured levels of dangling bonds at Si and SiC under SiO₂, HSE06 was 0.58 eV off on average (28% of the gap). That failed our check, as it did no better between like cases than predicting no change. On Si its +1/0 levels were on average 0.31 eV too low (28%), and its 0/−1 levels 0.13 eV too high (12%). On SiC those of a C adatom over a second-layer C, which may not be the measured centre, were 2.01 eV too high (62%). Against 46 measured levels of main-group defects in bulk crystals, placed in the middle of such stacks' channels, HSE06 gave a value for 43, and was 0.13 eV off on average (7% of the gap). That missed our marks, but beat predicting no change between like cases. Against 24 measured levels of transition metals placed likewise, HSE06 was 0.18 eV off on average (13% of the gap). That passed our check. Against 9 measured levels in insulators, which are less surely assigned, HSE06 gave a value for 7, and was 0.54 eV off on average (8% of the insulator's calculated gap), mostly too low. That missed our marks, but beat predicting no change between like cases. Against 36 measured valence offsets at insulators, HSE06 was 0.73 eV off on average (36% of their size), mostly too low. That missed our marks, but beat predicting no change between like cases. HSE06's isotropic hyperfine couplings were a median of 22% from 9 measured ones. That missed our marks, but beat predicting no change between like cases."], "members": [{"member": "H", "note": "Bare: In HSE06 these atoms have left their sites in the clean stack, by up to 2.4 Å: in charge +1 and 0, Si119. The energies and levels of such a charge include that rearrangement. Bare: In HSE06's charge +1 and 0 the defect's rebonding has left Si117 short of a bond, about 5 Å away and 1.1 Å into the Si₀.₇₅Ge₀.₂₅ from interface 1, strained Si₀.₇₅Ge₀.₂₅(110) under SiO₂. A carrier on such an atom counts as staying at the defect, but the place given and the model of the images don't follow it there. With the passivant: In r²SCAN charge +1 lies 0.35 eV lower, by its relaxation alone, once the defect has moved to a site nearby, which isn't counted here. With the passivant: In HSE06 these atoms have left their sites in the clean stack, by up to 2.2 Å: in charge 0 and −1, O226. The energies and levels of such a charge include that rearrangement. With the passivant: In charge 0 and −1 the atoms ended in different forms in HSE06 and r²SCAN, so part of their difference is one of structure.", "HSE06": -0.17, "HISS": -0.1, "TASK": -0.13, "r²SCAN": -0.26}, {"member": "3 H", "note": "Bare: In HSE06 these atoms have left their sites in the clean stack, by up to 2.4 Å: in charge +1 and 0, Si119. The energies and levels of such a charge include that rearrangement. Bare: In HSE06's charge +1 and 0 the defect's rebonding has left Si117 short of a bond, about 5 Å away and 1.1 Å into the Si₀.₇₅Ge₀.₂₅ from interface 1, strained Si₀.₇₅Ge₀.₂₅(110) under SiO₂. A carrier on such an atom counts as staying at the defect, but the place given and the model of the images don't follow it there. ", "HSE06": 0.06, "HISS": 0.16, "TASK": -0.18, "r²SCAN": -0.14}], "agreement": {"margin": 0.05, "HISS against HSE06": {"on_each_member's_sign": {"agree": 2, "disagree": 0}, "on_each_pair's_order": {"agree": 1, "disagree": 0}, "mean_difference": 0.085, "mean_absolute_difference_as_percent_of_the_mean_size": 73.9, "mean_absolute_difference_in_changes_between_members_as_percent_of_their_mean_size": 13.0}, "TASK against HSE06": {"on_each_member's_sign": {"agree": 1, "disagree": 1}, "on_each_pair's_order": {"agree": 0, "disagree": 0, "too_close_to_tell": 1}, "mean_difference": -0.1, "mean_absolute_difference_as_percent_of_the_mean_size": 121.7, "mean_absolute_difference_in_changes_between_members_as_percent_of_their_mean_size": 121.7}, "r²SCAN against HSE06": {"on_each_member's_sign": {"agree": 1, "disagree": 1}, "on_each_pair's_order": {"agree": 1, "disagree": 0}, "mean_difference": -0.145, "mean_absolute_difference_as_percent_of_the_mean_size": 126.1, "mean_absolute_difference_in_changes_between_members_as_percent_of_their_mean_size": 47.8}}}, {"quantity": "the level 0/−1 with the passivant, in eV over the valence edge of Si₀.₇₅Ge₀.₂₅", "methods_and_checks": ["Plane-wave PAW DFT, with waves that fade out about a cutoff of 510 eV and end at 561, the one k-point (¼, ¼, ¼) and 0.01 eV of Gaussian smearing. The meta-GGA r²SCAN and the screened hybrid HSE06 each relaxed all the atoms, at a fixed lattice. The learned potential PET-MAD proposed the forms. Each defect is in its lowest held charge, and a group such as OH is whole unless a note says otherwise. A layer's band edges are calculated apart, in the same functional on a k-mesh, and lined up by the potential at its inner atoms. They are the bulk material's, and lack a thin layer's confinement, though a monolayer's are those of the lone sheet. A crystal's have r²SCAN's shift from spin–orbit coupling, which nothing else has, and a glass's lie in the tails of its bands. Against 10 measured activation energies of H₂'s reaction with dangling bonds and of the H's loss, with zero-point terms, HSE06 was 0.35 eV off on average (16% of their size). That missed our marks, but beat predicting no change between like cases. The others' mean misses were: HISS 0.36 eV (17%), r²SCAN 0.39 eV (18%). At the Si and Ge of a channel, its barriers counted from H₂ in the gas were on average 0.33 eV too low (21%), and its energies to free an H atom 0.48 eV too high (18%). Some of the measured barriers count from H₂ dissolved in the oxide, which could move that first error by 0.1 eV (6%) either way. Those are all in Si, SiGe, SiC or SiO₂, and no other material's, passivant's or step's energy was checked. r²SCAN's anharmonic X–H stretches were on average 2.6% from 12 measured ones, some of them on free surfaces. That failed our check, as it did no better between like cases than predicting no change. Against 10 measured levels of dangling bonds at Si and SiC under SiO₂, HSE06 was 0.58 eV off on average (28% of the gap). That failed our check, as it did no better between like cases than predicting no change. On Si its +1/0 levels were on average 0.31 eV too low (28%), and its 0/−1 levels 0.13 eV too high (12%). On SiC those of a C adatom over a second-layer C, which may not be the measured centre, were 2.01 eV too high (62%). Against 46 measured levels of main-group defects in bulk crystals, placed in the middle of such stacks' channels, HSE06 gave a value for 43, and was 0.13 eV off on average (7% of the gap). That missed our marks, but beat predicting no change between like cases. Against 24 measured levels of transition metals placed likewise, HSE06 was 0.18 eV off on average (13% of the gap). That passed our check. Against 9 measured levels in insulators, which are less surely assigned, HSE06 gave a value for 7, and was 0.54 eV off on average (8% of the insulator's calculated gap), mostly too low. That missed our marks, but beat predicting no change between like cases. Against 36 measured valence offsets at insulators, HSE06 was 0.73 eV off on average (36% of their size), mostly too low. That missed our marks, but beat predicting no change between like cases. HSE06's isotropic hyperfine couplings were a median of 22% from 9 measured ones. That missed our marks, but beat predicting no change between like cases."], "members": [{"member": "H", "note": "Bare: In HSE06 these atoms have left their sites in the clean stack, by up to 2.4 Å: in charge +1 and 0, Si119. The energies and levels of such a charge include that rearrangement. Bare: In HSE06's charge +1 and 0 the defect's rebonding has left Si117 short of a bond, about 5 Å away and 1.1 Å into the Si₀.₇₅Ge₀.₂₅ from interface 1, strained Si₀.₇₅Ge₀.₂₅(110) under SiO₂. A carrier on such an atom counts as staying at the defect, but the place given and the model of the images don't follow it there. With the passivant: In r²SCAN charge +1 lies 0.35 eV lower, by its relaxation alone, once the defect has moved to a site nearby, which isn't counted here. With the passivant: In HSE06 these atoms have left their sites in the clean stack, by up to 2.2 Å: in charge 0 and −1, O226. The energies and levels of such a charge include that rearrangement. With the passivant: In charge 0 and −1 the atoms ended in different forms in HSE06 and r²SCAN, so part of their difference is one of structure.", "HSE06": 0.41, "HISS": 0.69, "TASK": 0.3, "r²SCAN": 0.22}, {"member": "2 H", "note": "In HSE06 these two charges are never the lowest together. Bare: In HSE06 these atoms have left their sites in the clean stack, by up to 2.4 Å: in charge +1 and 0, Si119. The energies and levels of such a charge include that rearrangement. Bare: In HSE06's charge +1 and 0 the defect's rebonding has left Si117 short of a bond, about 5 Å away and 1.1 Å into the Si₀.₇₅Ge₀.₂₅ from interface 1, strained Si₀.₇₅Ge₀.₂₅(110) under SiO₂. A carrier on such an atom counts as staying at the defect, but the place given and the model of the images don't follow it there. ", "HSE06": 1.0, "HISS": 1.25, "TASK": 0.87, "r²SCAN": 0.71}, {"member": "3 H", "note": "Bare: In HSE06 these atoms have left their sites in the clean stack, by up to 2.4 Å: in charge +1 and 0, Si119. The energies and levels of such a charge include that rearrangement. Bare: In HSE06's charge +1 and 0 the defect's rebonding has left Si117 short of a bond, about 5 Å away and 1.1 Å into the Si₀.₇₅Ge₀.₂₅ from interface 1, strained Si₀.₇₅Ge₀.₂₅(110) under SiO₂. A carrier on such an atom counts as staying at the defect, but the place given and the model of the images don't follow it there. ", "HSE06": 0.62, "HISS": 0.91, "TASK": 0.53, "r²SCAN": 0.4}], "agreement": {"margin": 0.05, "HISS against HSE06": {"on_each_member's_sign": {"agree": 3, "disagree": 0}, "on_each_pair's_order": {"agree": 3, "disagree": 0}, "mean_difference": 0.273, "mean_absolute_difference_as_percent_of_the_mean_size": 40.4, "mean_absolute_difference_in_changes_between_members_as_percent_of_their_mean_size": 6.8}, "TASK against HSE06": {"on_each_member's_sign": {"agree": 3, "disagree": 0}, "on_each_pair's_order": {"agree": 3, "disagree": 0}, "mean_difference": -0.11, "mean_absolute_difference_as_percent_of_the_mean_size": 16.3, "mean_absolute_difference_in_changes_between_members_as_percent_of_their_mean_size": 6.8}, "r²SCAN against HSE06": {"on_each_member's_sign": {"agree": 3, "disagree": 0}, "on_each_pair's_order": {"agree": 3, "disagree": 0}, "mean_difference": -0.233, "mean_absolute_difference_as_percent_of_the_mean_size": 34.5, "mean_absolute_difference_in_changes_between_members_as_percent_of_their_mean_size": 16.9}}}, {"quantity": "the level −1/−2 with the passivant, in eV over the valence edge of Si₀.₇₅Ge₀.₂₅", "methods_and_checks": ["Plane-wave PAW DFT, with waves that fade out about a cutoff of 510 eV and end at 561, the one k-point (¼, ¼, ¼) and 0.01 eV of Gaussian smearing. The meta-GGA r²SCAN and the screened hybrid HSE06 each relaxed all the atoms, at a fixed lattice. The learned potential PET-MAD proposed the forms. Each defect is in its lowest held charge, and a group such as OH is whole unless a note says otherwise. A layer's band edges are calculated apart, in the same functional on a k-mesh, and lined up by the potential at its inner atoms. They are the bulk material's, and lack a thin layer's confinement, though a monolayer's are those of the lone sheet. A crystal's have r²SCAN's shift from spin–orbit coupling, which nothing else has, and a glass's lie in the tails of its bands. Against 10 measured activation energies of H₂'s reaction with dangling bonds and of the H's loss, with zero-point terms, HSE06 was 0.35 eV off on average (16% of their size). That missed our marks, but beat predicting no change between like cases. The others' mean misses were: HISS 0.36 eV (17%), r²SCAN 0.39 eV (18%). At the Si and Ge of a channel, its barriers counted from H₂ in the gas were on average 0.33 eV too low (21%), and its energies to free an H atom 0.48 eV too high (18%). Some of the measured barriers count from H₂ dissolved in the oxide, which could move that first error by 0.1 eV (6%) either way. Those are all in Si, SiGe, SiC or SiO₂, and no other material's, passivant's or step's energy was checked. r²SCAN's anharmonic X–H stretches were on average 2.6% from 12 measured ones, some of them on free surfaces. That failed our check, as it did no better between like cases than predicting no change. Against 10 measured levels of dangling bonds at Si and SiC under SiO₂, HSE06 was 0.58 eV off on average (28% of the gap). That failed our check, as it did no better between like cases than predicting no change. On Si its +1/0 levels were on average 0.31 eV too low (28%), and its 0/−1 levels 0.13 eV too high (12%). On SiC those of a C adatom over a second-layer C, which may not be the measured centre, were 2.01 eV too high (62%). Against 46 measured levels of main-group defects in bulk crystals, placed in the middle of such stacks' channels, HSE06 gave a value for 43, and was 0.13 eV off on average (7% of the gap). That missed our marks, but beat predicting no change between like cases. Against 24 measured levels of transition metals placed likewise, HSE06 was 0.18 eV off on average (13% of the gap). That passed our check. Against 9 measured levels in insulators, which are less surely assigned, HSE06 gave a value for 7, and was 0.54 eV off on average (8% of the insulator's calculated gap), mostly too low. That missed our marks, but beat predicting no change between like cases. Against 36 measured valence offsets at insulators, HSE06 was 0.73 eV off on average (36% of their size), mostly too low. That missed our marks, but beat predicting no change between like cases. HSE06's isotropic hyperfine couplings were a median of 22% from 9 measured ones. That missed our marks, but beat predicting no change between like cases."], "members": [{"member": "H", "note": "Bare: In HSE06 these atoms have left their sites in the clean stack, by up to 2.4 Å: in charge +1 and 0, Si119. The energies and levels of such a charge include that rearrangement. Bare: In HSE06's charge +1 and 0 the defect's rebonding has left Si117 short of a bond, about 5 Å away and 1.1 Å into the Si₀.₇₅Ge₀.₂₅ from interface 1, strained Si₀.₇₅Ge₀.₂₅(110) under SiO₂. A carrier on such an atom counts as staying at the defect, but the place given and the model of the images don't follow it there. With the passivant: In r²SCAN charge +1 lies 0.35 eV lower, by its relaxation alone, once the defect has moved to a site nearby, which isn't counted here. With the passivant: In HSE06 these atoms have left their sites in the clean stack, by up to 2.2 Å: in charge 0 and −1, O226. The energies and levels of such a charge include that rearrangement. With the passivant: In charge 0 and −1 the atoms ended in different forms in HSE06 and r²SCAN, so part of their difference is one of structure.", "HSE06": 1.27, "HISS": 1.6, "TASK": 0.94, "r²SCAN": 0.95}, {"member": "2 H", "note": "In HSE06 these two charges are never the lowest together. Bare: In HSE06 these atoms have left their sites in the clean stack, by up to 2.4 Å: in charge +1 and 0, Si119. The energies and levels of such a charge include that rearrangement. Bare: In HSE06's charge +1 and 0 the defect's rebonding has left Si117 short of a bond, about 5 Å away and 1.1 Å into the Si₀.₇₅Ge₀.₂₅ from interface 1, strained Si₀.₇₅Ge₀.₂₅(110) under SiO₂. A carrier on such an atom counts as staying at the defect, but the place given and the model of the images don't follow it there. ", "HSE06": 0.98, "HISS": 1.27, "TASK": 0.86, "r²SCAN": 0.72}], "agreement": {"margin": 0.05, "HISS against HSE06": {"on_each_member's_sign": {"agree": 2, "disagree": 0}, "on_each_pair's_order": {"agree": 1, "disagree": 0}, "mean_difference": 0.31, "mean_absolute_difference_as_percent_of_the_mean_size": 27.6, "mean_absolute_difference_in_changes_between_members_as_percent_of_their_mean_size": 13.8}, "TASK against HSE06": {"on_each_member's_sign": {"agree": 2, "disagree": 0}, "on_each_pair's_order": {"agree": 1, "disagree": 0}, "mean_difference": -0.225, "mean_absolute_difference_as_percent_of_the_mean_size": 20.0, "mean_absolute_difference_in_changes_between_members_as_percent_of_their_mean_size": 72.4}, "r²SCAN against HSE06": {"on_each_member's_sign": {"agree": 2, "disagree": 0}, "on_each_pair's_order": {"agree": 1, "disagree": 0}, "mean_difference": -0.29, "mean_absolute_difference_as_percent_of_the_mean_size": 25.8, "mean_absolute_difference_in_changes_between_members_as_percent_of_their_mean_size": 20.7}}}]}